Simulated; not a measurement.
{"formula": "CuNbN2", "space_group": "R-3m", "property": "effective masses", "method": {"name": "r²SCAN without spin–orbit coupling or phonons, as the bare bands' conductivity masses, averaged over each edge's carriers at 300 K", "program": "The DFT code and BoltzTraP2 26.3.1"}, "notes": ["A carrier's mass is the harmonic mean over directions.", "The distance to the next band is the least at one k-point, among the states within 0.1 eV of the edge.", "Spin–orbit coupling splits a degenerate valence top, and can make the holes' density-of-states mass lighter.", "Coordinates of k are in the reciprocal axes of the conventional cell."], "caution": "Some of these results are doubtful; see the notes after them.", "structure": {"cell": {"a": 3.145, "c": 17.35}, "sites": [["Cu", "3a", 0, 0, 0], ["Nb", "3b", 0, 0, 0.5], ["N", "6c", 0, 0, 0.1058]], "relaxed_in": "r²SCAN", "starting_structure": "a calculated one from the Materials Cloud three-dimensional crystals database, as copied in the data set Massive Atomic Diversity"}, "values": {"electron_mass_mₑ": 0.36, "electron_masses_by_direction_mₑ": {"in the ab plane": 0.34, "along c": 0.4}, "electron_density_of_states_mass_mₑ": 0.92, "effective_density_of_conduction_states_at_300_K_per_cm3": 2.2e+19, "conduction_bottom_at": "zone-boundary point k = (0.5, 0, 0.5)", "distance_to_the_next_conduction_band_eV": 2.17, "hole_mass_mₑ": 0.32, "hole_masses_by_direction_mₑ": {"in the ab plane": 0.26, "along c": 0.59}, "hole_density_of_states_mass_mₑ": 0.51, "effective_density_of_valence_states_at_300_K_per_cm3": 9.2e+18, "valence_top_at": "zone-boundary point k = (0, 0, 1.5)", "distance_to_the_next_valence_band_eV": 0.0}, "ground_state": {"method": "r²SCAN", "program": "dft", "energy_above_hull_meV_per_atom": 137, "magnetic_order": "none"}, "notes_on_the_results": {"notes": ["Two bands meet at the valence top.", "The gap of these bands, 0.46 eV, is well under HSE06's with spin–orbit coupling, 1.12, so a light band's mass is probably too light.", "The remaining notes are on the crystal's structure and ground state.", "In r²SCAN, a gap as narrow as this crystal's is often half the real one, or less."], "on_the_method": {"known_error": "These bands' gap is far from HSE06's, which our tests don't cover, and a light band's mass can then be off by a factor of two or more."}}, "run_times": {"this_property": ["r²SCAN single point with band energies, 5 runs (4 atoms, 500 k-points): from 6 s (bands at 270 k-points) to 12 s (bands at 320 k-points) on 4 vCPUs (AMD EPYC), summing to 41 s.", "BoltzTraP2, band interpolation and Boltzmann transport (4 atoms, 4 bands, 627 irreducible k-points): 17 s on 4 vCPUs (AMD EPYC).", "Together these used 3.9 vCPU-minutes."]}}